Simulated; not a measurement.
{"fragment": "ring-C6", "formula": "C6", "abbreviations": {"ring-C6": "a ring of bare carbon atoms, C6"}, "face": "IrAl(110)", "about": "Part of a survey of atoms and small clusters of C, B, Si and P, some with N or O, which a precursor or co-reactant might leave in the thermal atomic layer deposition of IrAl on itself. The slab was cut from the crystal at rev-vdW-DF2's lattice (a = 3.006 Å), and is 6.5 Å thick, with its lowest 50% of atoms held and Al and Ir outermost. In rev-vdW-DF2 it had the lowest surface energy, by only 1 to 3%, of 8 endings of 5 low-index faces that aren't polar, each in its smallest cell, at chemical potentials midway between those of the film's equilibria with its two neighbouring solids. In rev-vdW-DF2's tests of this slab with Cl, CO and an adatom, a finer k-mesh than the energies' moved an energy of adsorption by up to 0.04 eV (2.2%), a wider cell (where the site was the same) by 0.02 eV (1.0%), and more held layers by 0.08 eV (4.1%), where the percentages are of those energies' mean size.", "method": "Plane-wave PAW DFT. rev-vdW-DF2 made the structures and vibrations, from starts that learned potentials proposed, and r²SCAN+rVV10, optB88-vdW and RPBE are single points on those structures. optB88-vdW is close kin to rev-vdW-DF2, so their agreement shows little, and RPBE has no dispersion, so it binds large fragments too weakly. A star marks what is adsorbed. Each fragment is alone in its cell on a clean face, where a film that grows is crowded and rough. Energies are electronic, with no zero-point energy unless they say so. The slab is Al32Ir32, with its lowest 32 atoms held, in a cell of 1.02 nm² by 22.5 Å, with a dipole correction. Its k-mesh is 2×2 shifted for structures and 3×3 for energies, which are extrapolated from a Gaussian smearing of 0.2 eV. Each energy had a search for lower electronic states. rev-vdW-DF2's also tested for a magnet, and the other methods have spin only where it found one. Free molecules and solids were relaxed in rev-vdW-DF2 too, in cells and meshes of their own, and each method has one cutoff for them and the slab. Atoms count as bonded within 1.22 times the sum of their covalent radii plus 0.1 Å, and hollows of different stacking aren't told apart. Wavenumbers are with the slab held still, so by the reduced mass the stretch of a bond to one of its atoms is too low, by up to about half where that atom is much the lighter.", "search": "The learned potential PET-MAD relaxed 112 starts, which were made by docking it at random sites. It then tried 96 changes to the lowest. Another learned potential relaxed 144 more starts. DFT relaxed 2 of the proposed structures.", "known_errors": ["Against 9 binding energies of H, O and small molecules on Ru, Rh and Ir, derived from measurements, the mean absolute error was 0.33 eV (29% of the mean size) in rev-vdW-DF2, 0.49 (43%) in r²SCAN+rVV10, 0.33 (29%) in optB88-vdW and 0.29 (25%) in RPBE. In rev-vdW-DF2, all of them were too strong. RPBE's error is mostly that of NH₃ and two alkanes, which it binds too weakly or not at all. In rev-vdW-DF2, 7 differences between them of over 0.2 eV (0.61 on average) were 25% off, and 100% had the right sign. So rev-vdW-DF2 missed our pass mark (0.2 eV and 25%, with differences under 50% off and 85% right in sign). Trends between faces are barely tested. No measured case had a halogen, a precursor or a large ligand, or was on Mo or a compound.", "No measured case had B, Si, P, a bare cluster or a C–C scission, and the error in an energy of formation grows with each atom.", "A random 75 early fragments were searched again, about three times as hard and from another seed. In rev-vdW-DF2 that found a state over 0.1 eV lower (3% of a mean formation energy) in 6 of them, by at most 0.8 eV. The larger ones among them had had about 50 to 65 starts on PET-MAD, where later ones have 112."], "formation_energy_eV": {"reaction": "6 CH4(g) → ring-C6* + 12 H2(g)", "rev-vdW-DF2": 12.29, "r²SCAN+rVV10": 13.56, "optB88-vdW": 12.36, "RPBE": 14.16, "range": "1.87 eV, 14% of their mean size (1.27 eV without RPBE)", "signs": "agree"}, "formation_energy_per_atom_eV": {"rev-vdW-DF2": 2.05, "r²SCAN+rVV10": 2.26, "optB88-vdW": 2.06, "RPBE": 2.36}, "in_rev-vdW-DF2": {"bonded": "C to 1 Al and 1 Ir (×2); C to 2 Al and 1 Ir (×2); C to 1 Ir (×2)", "bonds_to_the_slab_Å": {"C1–Al(s)": [2.08], "C1–Ir(s)": [2.1], "C2–Al(s)": [2.08], "C2–Ir(s)": [2.1], "C3–Al(s)": [2.08, 2.53], "C3–Ir(s)": [2.46], "C4–Ir(s)": [2.11], "C5–Ir(s)": [2.11], "C6–Al(s)": [2.08, 2.53], "C6–Ir(s)": [2.46]}, "own_bonds_Å": {"C1–C2": 1.43, "C2–C3": 1.49, "C3–C4": 1.42, "C4–C5": 1.38, "C1–C6": 1.49, "C5–C6": 1.42}, "bader_charge_e": -2.35, "bader_charges_e": {"C1": -0.41, "C2": -0.41, "C3": -0.58, "C4": -0.18, "C5": -0.18, "C6": -0.58}, "work_function_eV": {"clean": 5.22, "with_it": 5.27}, "d_band_centre_of_the_bonded_atoms_when_clean_eV": -1.69, "largest_move_of_a_slab_atom_Å": 0.49, "wavenumbers_cm-1": "224 227 304 373 399 447 448 473 592 595 685 825 855 921 961 1108 1124 1265", "poses_and_their_eV_above_it_on_the_structures_mesh": [["C to 1 Al and 1 Ir (×4); C to 2 Al (×2)", -0.01], ["C to 1 Al and 1 Ir (×2); C to 2 Al and 1 Ir (×2); C to 1 Ir (×2)", 0.0]], "structure_Å": "C1 0.00 0.00 1.26; C2 -0.82 -1.17 1.26; C3 -0.25 -2.51 1.53; C4 1.15 -2.53 1.70; C5 1.95 -1.41 1.70; C6 1.46 -0.09 1.53; Al(s) 0.30 -1.09 -0.49; Ir(s) -0.68 1.39 -0.17; Ir(s) -2.36 -0.99 -0.17; Al(s) -1.55 -3.66 0.39; Ir(s) 1.21 -3.54 -0.15; Ir(s) 2.92 -1.13 -0.15; Al(s) 2.11 1.52 0.38"}, "run_times": ["a search for a fragment's poses with the learned potential PET-MAD (70 atoms): 274 s on 16 vCPUs (AMD EPYC).", "relaxations with a learned potential, and not DFT (70 atoms): 16 s on one shared H100.", "rev-vdW-DF2 relaxation of a slab, 3 runs (64 to 70 atoms): 18 to 68 s each on 16 vCPUs (AMD EPYC, Intel Xeon).", "rev-vdW-DF2 single point on a slab, with a search for lower electronic states, 4 runs (64 to 70 atoms): 18 to 653 s each on 16 vCPUs (AMD EPYC, Intel Xeon).", "r²SCAN+rVV10 single point on a slab, with a search for lower electronic states, 2 runs (64 to 70 atoms): 67 to 101 s each on 16 vCPUs (AMD EPYC).", "optB88-vdW single point on a slab, with a search for lower electronic states, 2 runs (64 to 70 atoms): 24 to 39 s each on 16 vCPUs (AMD EPYC, Intel Xeon).", "RPBE single point on a slab, with a search for lower electronic states, 2 runs (64 to 70 atoms): 18 to 34 s each on 16 vCPUs (AMD EPYC).", "rev-vdW-DF2 force constants of an adsorbate by finite differences in the DFT code (70 atoms): 1,191 s on 16 vCPUs (Intel Xeon)."]}